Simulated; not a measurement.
{"formula": "CaLaCuGaO5", "space_group": "Cm", "property": "relaxed structure and formation energy", "method": {"name": "r²SCAN+U (U = 3 eV on Cu)", "program": "dft", "known_error": "On oxides, oxysalts and halides of mono- and divalent Cu in our tests, each left out of the fit of its elements' energies, it missed measured formation enthalpies by 0.02 eV per atom on average. Its competing phases and elements may have used one too. Put on one zero, their energies agreed within 0.13 meV per atom in nine of ten, but about one magnetic run in fifty ended in another state."}, "notes": ["A learned potential took the relaxation's first steps, and DFT finished it. No distortion of lower symmetry was looked for, except any that an order of spins or orbitals brings, so the crystal may be unstable against one.", "The hull is built from a list of measured and predicted phases of these elements, in the same method. Most of those were relaxed by a learned potential and then loosely by DFT, which in a few left the potential's cell as it was.", "The energies of the metals with a U, and of O₂, F₂ and Cl₂, each have a shift that is fitted to measured formation enthalpies.", "A label such as Ga1 counts that element's sites, in the structure's order.", "Our list of phases has no other structure of this formula, so none was compared.", "The relaxed crystal is itself among the listed phases, one from the Materials Project.", "In our tests on ten oxides and oxychlorides of divalent Cu, the gap in r²SCAN with a U missed measured ones by 0.4 eV on average, and was from 1.0 too narrow to 0.4 too wide.", "r²SCAN+U can choose the wrong magnetic order, or give one to a crystal that really has none."], "caution": "Some of these results are doubtful; see the notes after them.", "values": {"formation_energy_eV_per_atom": -2.581, "energy_above_hull_meV_per_atom": 40, "band_gap_eV": 1.55, "gap_is_direct": false, "least_direct_gap_eV": 1.98, "density_g_per_cm3": 5.54, "volume_Å3_per_atom": 13.05, "magnetic_order": "antiferromagnetic", "kind_of_order_is_decided_in_this_method": true, "net_moment_μB_per_formula_unit": 0.0, "dimensions_of_bonding": 3, "is_polar": true, "nearest_neighbours_Å": {"Ga–O": 1.81, "Cu–O": 1.91, "Ca–O": 2.33, "La–O": 2.42}, "neighbours": {"Ca": "8 O (7 at 2.33 to 2.64 and 1 at 3.06 Å) [1 more O at 3.39 Å]", "La": "8 O (7 at 2.42 to 2.58 and 1 at 3.00 Å) [1 more O at 3.34 Å]", "Cu": "6 O (4 at 1.91 to 1.94 and 2 at 2.43 to 2.46 Å) [CuO₆ octahedron, uneven bonds, angles 83 to 97°]", "Ga1 and Ga2": "4 O at 1.81 to 1.92 Å [GaO₄ tetrahedron, angles 104 to 124°]", "O1": "2 Ga at 1.89 Å (124° apart) and 2 Ca at 2.49 Å", "O2": "2 Ga at 1.92 Å (123° apart) and 2 La at 2.54 Å", "O3": "1 Ga at 1.81 Å, 1 Ca at 2.33 Å, 1 Cu at 2.46 Å and 2 La at 2.55 and 3.00 Å", "O4 and O5": "2 Cu at 1.91 to 1.94 Å (171° apart), 2 La at 2.51 to 2.58 Å and 2 Ca at 2.56 to 2.64 Å", "O6": "1 Ga at 1.81 Å, 1 La at 2.42 Å, 2 Ca at 2.43 and 3.06 Å and 1 Cu at 2.43 Å"}, "shortest_distances_of_other_pairs_Å": {"La–Cu": 3.13, "Ca–Cu": 3.13, "Ga–Ga": 3.34, "Ca–Ga": 3.4, "Ca–La": 3.41, "La–Ga": 3.46, "Cu–Cu": 3.83}, "lowest_mixture_of_other_formulas": [{"formula": "CaLaGaO4", "space_group": "Pnma", "share_of_atoms": 0.778, "formation_energy_eV_per_atom": -3.138, "structure_is_from": "the Materials Project"}, {"formula": "CuO", "space_group": "C2/c", "share_of_atoms": 0.222, "formation_energy_eV_per_atom": -0.813, "structure_is_from": "the Materials Project"}], "energy_above_that_mixture_meV_per_atom": 40}, "structure": {"cell": {"a": 7.653, "b": 16, "c": 5.309, "beta": 133.71}, "sites": [["Ca", "4b", 0, 0.1413, 0], ["La", "4b", 0.0457, 0.3537, 0.0386], ["Cu", "4b", 0.0263, 0.2491, 0.5171], ["Ga", "2a", 0.0871, 0, 0.6132], ["Ga", "2a", 0.4597, 0, 0.4795], ["O", "2a", 0.1472, 0, 0.0244], ["O", "2a", 0.4038, 0, 0.7813], ["O", "4b", 0.0996, 0.4003, 0.5481], ["O", "4b", 0.2712, 0.2406, 0.0155], ["O", "4b", 0.2774, 0.241, 0.518], ["O", "4b", 0.459, 0.4002, 0.3977]], "relaxed_in": "r²SCAN+U (U = 3 eV on Cu)", "before_relaxation": {"source": "a calculated one from the Alexandria database", "space_group": "Cm", "cell": {"a": 7.731, "b": 16.118, "c": 5.342, "beta": 133.63}, "sites": [["Ca", "4b", 0, 0.1399, 0], ["La", "4b", 0.0507, 0.353, 0.0451], ["Cu", "4b", 0.0278, 0.2492, 0.5191], ["Ga", "2a", 0.0882, 0, 0.6087], ["Ga", "2a", 0.4624, 0, 0.4772], ["O", "2a", 0.1475, 0, 0.0218], ["O", "2a", 0.4064, 0, 0.781], ["O", "4b", 0.104, 0.4008, 0.5424], ["O", "4b", 0.2716, 0.2396, 0.0173], ["O", "4b", 0.2795, 0.2406, 0.521], ["O", "4b", 0.4539, 0.401, 0.3853]]}}, "notes_on_the_results": {"notes": ["Through its 8 O, Ca shares faces with 3 La and 3 Cu, edges with 1 Cu and 1 Ga, and corners with 7 Ca, 2 La and 3 Ga. Through its 8 O, La shares faces with 3 Ca and 3 Cu, edges with 1 Cu and 1 Ga, and corners with 2 Ca, 7 La and 3 Ga. Through its 6 O, Cu shares faces with 3 Ca and 3 La, edges with 1 Ca and 1 La, and corners with 4 Cu (Cu–O–Cu 171°) and 2 Ga. Through its 4 O, Ga1 shares edges with 2 Ca, and corners with 2 Ca, 4 La, 2 Cu and 2 Ga (Ga–O–Ga 123 to 124°). Through its 4 O, Ga2 shares edges with 2 La, and corners with 4 Ca, 2 La, 2 Cu and 2 Ga (Ga–O–Ga 123 to 124°).", "The formation energy is relative to fcc Ca, double hcp La, Cu's fitted energy, α-Ga and O₂'s fitted energy.", "Occupations of the d shells' natural orbitals, out of 1 for each spin, with U = 3 eV on Cu: Cu, majority 1.00 × 3, 0.98, 0.97 and minority 1.00 × 2, 0.99, 0.98, 0.41.", "The electrons with a U may settle in several states, and this is the lowest that a search found in this cell.", "The band gap is indirect, from the zone-boundary point k = (0.5, 0.5, 0) to the zone-boundary point k = (1, 0, −0.5). The least direct gap lies at the zone-boundary point k = (1, 0, −0.5). Here k is in the reciprocal axes of the conventional cell."]}, "run_times": {"relaxation_and_ground_state": ["The learned potential PET-MAD, first guess at the structure, which DFT may not use (18 atoms): 14 s on 4 vCPUs (AMD EPYC).", "r²SCAN+U single point, 4 runs (18 atoms, spin-polarised): from 27 s (24 k-points, light settings) to 1.9 min (36 k-points) on 4 vCPUs (AMD EPYC), summing to 3.5 min.", "r²SCAN+U single point, 17 runs: from 14 s (18 atoms, 144 k-points, light settings) to 80 s (18 atoms, 400 k-points, spin-polarised) on 16 vCPUs, summing to 12 min.", "r²SCAN+U search for the lowest filling of the orbitals, 2 runs (18 atoms, 12 k-points, spin-polarised, light settings): 26 s to 1.9 min each on 4 vCPUs (AMD EPYC).", "r²SCAN+U relaxation, 2 runs (18 atoms, 189 k-points, spin-polarised, 6 steps): 75 s to 1.7 min each on 16 vCPUs (AMD EPYC).", "r²SCAN+U single point with band energies, 3 runs (18 atoms, 189 k-points, spin-polarised): from 50 s (bands at 15 k-points) to 96 s (bands at 156 k-points) on 16 vCPUs (AMD EPYC), summing to 3.6 min.", "Together these used 5.4 vCPU-hours."]}}